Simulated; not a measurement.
{"formula": "ScGaO3", "space_group": "P6_3/mmc", "property": "electric field gradients and quadrupole couplings", "method": {"name": "r²SCAN", "program": "dft", "known_error": "In our tests on 74 crystals, 83 quadrupole couplings of various elements lay typically 10% from the measured ones, and within 25% four times in five, though small ones can be far off."}, "notes": ["The gradients are for atoms at rest. Vzz is the tensor's principal value of largest size. A coupling is the size of eQVzz/h, for the isotope's tabulated quadrupole moment Q (Stone, IAEA, INDC(NDS)-0833, 2021). A site's number counts its element's sites in the structure's order.", "The remaining notes are on the crystal's structure and ground state.", "The gap in r²SCAN is typically 20 to 30% too narrow, by our tests."], "caution": "The crystal's structure or ground state is in some doubt; see the notes after the results.", "values": {"sites": {"Sc": {"Vzz_1e21_V_per_m2": 4.58, "asymmetry": 0.0, "isotope": "45Sc", "quadrupole_coupling_size_MHz": 24.4, "highest_NQR_line_MHz": 5.22}, "Ga": {"Vzz_1e21_V_per_m2": -3.98, "asymmetry": 0.0, "Vzz_axis": "along c (towards a neighbouring O)", "isotope": "69Ga", "quadrupole_coupling_size_MHz": 16.5, "highest_NQR_line_MHz": 8.23}, "O1": {"Vzz_1e21_V_per_m2": -10.8, "asymmetry": 0.0, "isotope": "17O", "quadrupole_coupling_size_MHz": 6.69, "highest_NQR_line_MHz": 2.01}, "O2": {"Vzz_1e21_V_per_m2": 3.27, "asymmetry": 0.0, "isotope": "17O", "quadrupole_coupling_size_MHz": 2.02, "highest_NQR_line_MHz": 0.607}}}, "structure": {"cell": {"a": 3.286, "c": 11.755}, "sites": [["Sc", "2a", 0, 0, 0], ["Ga", "2c", "1/3", "2/3", 0.25], ["O", "2b", 0, 0, 0.25], ["O", "4f", "1/3", "2/3", 0.0841]], "relaxed_in": "r²SCAN", "starting_structure": "a calculated one from the Alexandria database"}, "ground_state": {"method": "r²SCAN", "program": "dft", "energy_above_hull_meV_per_atom": 14, "magnetic_order": "none"}, "notes_on_the_results": {"notes": ["By Löwdin's projections, Ga's p orbital along the axis of Vzz holds 0.47 electrons, and the two across it 0.41 each on average. These counts move charge from anions to cations, so they compare only between sites with like neighbours, and to about 0.03 electron. In our tests an imbalance of under 0.2 electron followed the gradient poorly.", "The remaining notes are on the crystal's structure and ground state.", "The crystal lies 14 meV per atom above another structure of this formula, one from the Materials Project in space group P6_3cm."]}, "run_times": {"this_property": ["r²SCAN single point with electric field gradients (10 atoms, 484 k-points): 6 s on 4 vCPUs (AMD EPYC).", "r²SCAN single point (10 atoms, 484 k-points): 9 s on 4 vCPUs (AMD EPYC).", "Together these used 60 vCPU-seconds."]}}